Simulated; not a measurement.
{"material": "amorphous SiO₂/largely crystalline HfO₂ with an oxide layer of 50% Ce and 50% Dy", "family": "dipole layers between amorphous silica and largely crystalline hafnia", "design": {"dopant": "Ce", "codopant": "Dy", "share": 50}, "added_cations_1e14_per_cm2": {"Ce": 3.63, "Dy": 3.63}, "method": "Learned potentials made this structure. NEP89 quenched the two films, and PET-MAD relaxed them, and then, with every mass set to 25 u, melted the middle of the stack at 5000 K, held it at 3200 K for 4.5 ps, cooled it to 1400 K in 9 ps and then to 100 K, and relaxed it. r²SCAN in our DFT code at 500 eV (PAW, Γ point, dipole correction) then relaxed it for up to 12 steps, towards 0.12 eV/Å. Atoms tagged 0 stayed where the potentials put them, and those tagged 2 moved as one body. The undoped stacks' and crystalline oxides' values were calculated beforehand in our DFT code, with the same PAW files. A threshold shift is the vacuum step of a blank, which is the same stack with a layer of HfO₂, less this stack's. The learned potential is poor for open 4f shells, so it melted Y in place of Dy, and only the DFT relaxation tells the two apart. There Dy is trivalent, with its 4f electrons held in the core, so their levels are left out of the gap.", "check_against_measurements": "This method missed its check: for six elements, differences between mean shifts were 0.32 V off, where 0.25 was allowed and predicting no change gives 0.44. That supports a large change's direction, and not its size. The other quantities are unchecked. No measured shift was compared for Ce. Measured with Dy alone, in other stacks: about −0.25 V from a 1 nm cap, of which an unknown share reached the interface (Van Elshocht et al., Journal of Vacuum Science and Technology B 27, 209, 2009).", "limits": "There is no silicon channel, gate metal or fixed charge, and the layer was put at the interface by hand. The potentials have no explicit long-range electrostatics. PET-MAD's energies favour large dipoles more than r²SCAN's do, so it probably exaggerates differences between layers. The slab's free faces can set its gap. The melt's height is fixed by an assumed volume for each oxide, which the added thickness mostly repeats.", "note": "This is one small glass. Its step scatters from glass to glass by 0.6 to 1.2 V, depending on the layer, so only the mean of many is a prediction. A state's shares are as our DFT code divides it among the atoms, and another division would give other shares.", "caution": "Some of these results are doubtful; see the notes after them.", "zero_of_the_shifts": "The blank only adds HfO₂ to HfO₂, which should shift nothing, yet its vacuum step lies 0.26 ± 0.05 V from that of the stack with no layer, for an unknown cause. So the zero of these shifts is unsure by about that much, and those from the blank were mostly more negative than the measured ones.", "threshold_shift_of_all_cells_V": {"mean": -0.493, "standard_error": 0.064, "cells": 121, "mean_from_the_stack_with_no_layer": -0.224}, "r2SCAN": {"vacuum_step_hafnia_less_silica_eV": -1.937, "slab_gap_eV": 1.063, "highest_filled_state_shares": {"O": 0.95, "Si": 0.04, "Hf": 0.0, "Ce": 0.0, "Dy": 0.0}, "lowest_empty_state_shares": {"O": 0.04, "Si": 0.0, "Hf": 0.0, "Ce": 0.96, "Dy": 0.0}, "threshold_shift_V": 0.041, "largest_force_left_eV_per_angstrom": 0.111, "dopants": {"Ce": {"effective_coordination_number": 5.35, "oxygen_bond_angstrom": 2.267, "share_of_its_oxygens_on_Si": 0.38, "share_of_its_oxygens_on_Hf": 0.57}, "Dy": {"effective_coordination_number": 5.97, "oxygen_bond_angstrom": 2.309, "share_of_its_oxygens_on_Si": 0.68, "share_of_its_oxygens_on_Hf": 0.5}}, "Si_O_Si_bridges": 38, "oxygens_on_one_Si": 21, "O_O_bonds": 0}, "structure_from_the_learned_potentials": {"cell_angstrom": [10.5, 10.5, 29.0], "elements": "O O O O Si Si O Si Si Si Si O O Si O O O O Si O O O Si O O O Si Si O Si Si Si Si O O O O Si O O O Si O Si O O O O Si O O O O O O Si Si O Si O O O O O Si O O O O Si O O Hf O O O O O O O O O O O O O O Hf O Hf O Hf O O Hf O O O O O Hf Hf O Hf O O O O O Hf O Hf Hf Hf O Hf O Hf O Hf O O O O O O Hf Hf Hf O Hf O O O Hf Hf Hf O O O O Hf Hf O O O Ce Ce O Dy O O O O O O Dy Dy O Ce Ce O O Dy O O", "tags": "1110011010111111010010010010010001010111011110111000001101001110101001011121111211222112221122121211212122222221122212121212111222121121211211121111111111111111111111", "positions_angstrom": [[1.806, 3.326, 10.369], [8.48, 6.977, 13.534], [8.407, 2.732, 16.32], [1.158, 9.436, 7.086], [10.282, 9.322, 7.893], [9.733, 7.92, 13.059], [6.835, 5.945, 15.745], [3.871, 9.848, 6.401], [1.256, 1.863, 10.952], [7.702, 5.45, 6.352], [3.382, 0.428, 9.253], [4.423, 6.938, 10.683], [1.321, 5.902, 10.792], [10.065, 4.684, 18.151], [2.646, 9.942, 13.431], [2.108, 1.836, 12.377], [6.388, 6.367, 6.153], [4.392, 9.228, 16.071], [8.786, 3.986, 8.745], [4.925, 8.612, 6.231], [10.184, 2.502, 11.238], [4.45, 1.598, 8.722], [5.206, 7.167, 6.914], [0.48, 0.248, 11.611], [5.641, 7.363, 8.479], [8.546, 9.056, 5.313], [4.446, 7.327, 12.226], [4.771, 2.083, 7.209], [7.656, 3.997, 5.618], [1.252, 4.666, 9.717], [1.164, 9.407, 5.475], [3.706, 4.853, 7.809], [9.131, 0.048, 5.716], [4.849, 4.928, 8.974], [3.899, 6.18, 6.873], [10.228, 4.576, 9.152], [9.299, 10.493, 7.345], [9.278, 2.78, 14.962], [8.538, 0.558, 10.749], [8.898, 4.192, 14.218], [9.624, 7.906, 7.432], [9.78, 9.966, 10.868], [0.497, 6.828, 13.112], [8.606, 2.187, 11.054], [3.804, 10.336, 10.736], [0.422, 7.996, 5.067], [1.896, 1.014, 9.616], [6.72, 5.751, 10.686], [5.546, 6.227, 9.698], [3.931, 3.467, 6.977], [6.352, 2.299, 7.077], [4.395, 0.877, 6.166], [0.125, 0.099, 5.009], [2.744, 9.601, 5.216], [7.532, 2.553, 12.233], [4.413, 7.912, 17.027], [9.46, 7.758, 5.797], [9.407, 8.591, 11.634], [7.792, 2.586, 6.423], [8.871, 6.288, 5.576], [4.757, 8.892, 12.599], [8.053, 3.262, 9.971], [0.197, 3.28, 18.692], [8.246, 1.367, 5.434], [3.888, 10.299, 12.383], [8.867, 2.793, 7.634], [0.169, 5.723, 19.29], [2.251, 5.004, 8.508], [7.91, 5.144, 7.958], [1.707, 5.979, 12.357], [3.472, 9.816, 7.989], [10.353, 9.444, 9.465], [5.206, 4.762, 15.852], [10.366, 9.116, 14.018], [1.456, 9.49, 23.988], [3.269, 8.1, 18.19], [3.038, 9.517, 20.307], [8.464, 4.813, 17.952], [2.867, 5.692, 20.343], [6.699, 5.992, 23.991], [5.48, 6.156, 20.041], [5.526, 2.654, 19.832], [1.771, 7.74, 22.171], [9.514, 9.495, 23.938], [9.51, 6.0, 23.946], [2.114, 4.603, 12.988], [0.886, 0.748, 19.397], [5.551, 0.743, 23.559], [4.301, 4.25, 21.978], [8.143, 5.996, 22.469], [5.631, 9.572, 20.106], [4.542, 8.012, 19.912], [4.301, 0.743, 21.973], [7.026, 4.245, 22.175], [4.666, 0.899, 16.416], [7.025, 0.744, 22.175], [5.716, 7.739, 18.001], [4.257, 6.002, 23.936], [0.407, 2.564, 15.218], [0.257, 4.805, 16.68], [5.555, 4.244, 23.563], [4.684, 0.797, 19.8], [7.025, 7.744, 22.177], [4.488, 4.372, 19.707], [1.774, 0.743, 22.171], [9.553, 0.744, 21.985], [9.513, 2.494, 23.94], [6.7, 9.494, 23.991], [1.771, 4.246, 22.165], [2.889, 9.492, 22.455], [4.258, 9.495, 23.928], [9.479, 0.675, 19.821], [1.959, 9.874, 18.531], [0.308, 0.742, 23.566], [9.552, 4.246, 21.986], [5.55, 7.743, 23.563], [5.504, 4.027, 13.946], [0.309, 4.243, 23.566], [0.338, 8.679, 18.732], [0.306, 7.741, 23.569], [2.924, 2.715, 20.4], [1.455, 5.989, 23.989], [8.678, 9.396, 20.363], [1.456, 2.496, 23.982], [5.728, 4.705, 18.005], [2.821, 4.065, 18.286], [6.935, 0.983, 13.509], [2.891, 5.994, 22.458], [8.141, 9.494, 22.467], [4.258, 2.495, 23.927], [1.56, 4.147, 19.95], [6.699, 2.494, 23.987], [2.962, 1.793, 15.54], [8.581, 7.502, 18.092], [8.143, 2.494, 22.465], [9.594, 7.583, 19.857], [2.89, 2.495, 22.453], [8.293, 2.248, 20.122], [4.178, 6.7, 16.007], [9.553, 7.741, 21.985], [8.95, 1.387, 14.138], [1.904, 3.377, 16.522], [7.03, 6.224, 18.606], [4.3, 7.742, 21.975], [8.827, 0.462, 17.926], [3.151, 4.372, 15.477], [7.21, 2.5, 18.059], [9.593, 9.264, 16.836], [1.349, 9.815, 16.441], [7.12, 4.986, 12.702], [7.303, 9.66, 13.102], [2.918, 7.064, 12.769], [8.116, 6.23, 20.314], [0.318, 7.388, 15.944], [8.082, 8.387, 15.71], [4.831, 1.046, 12.906], [3.499, 3.07, 13.583], [0.809, 0.705, 13.812], [5.592, 6.637, 13.136], [1.908, 8.155, 14.967], [6.427, 8.357, 14.504], [3.462, 0.719, 18.151], [6.234, 0.349, 15.225], [9.007, 5.982, 15.586], [5.937, 0.775, 18.078], [5.433, 2.768, 16.408]]}, "structure_after_r2SCAN": {"cell_angstrom": [10.5, 10.5, 29.0], "elements": "O O O O Si Si O Si Si Si Si O O Si O O O O Si O O O Si O O O Si Si O Si Si Si Si O O O O Si O O O Si O Si O O O O Si O O O O O O Si Si O Si O O O O O Si O O O O Si O O Hf O O O O O O O O O O O O O O Hf O Hf O Hf O O Hf O O O O O Hf Hf O Hf O O O O O Hf O Hf Hf Hf O Hf O Hf O Hf O O O O O O Hf Hf Hf O Hf O O O Hf Hf Hf O O O O Hf Hf O O O Ce Ce O Dy O O O O O O Dy Dy O Ce Ce O O Dy O O", "tags": "1110011010111111010010010010010001010111011110111000001101001110101001011121111211222112221122121211212122222221122212121212111222121121211211121111111111111111111111", "positions_angstrom": [[1.821, 3.308, 10.37], [8.558, 6.896, 13.458], [8.334, 2.566, 16.066], [1.158, 9.436, 7.086], [10.282, 9.322, 7.893], [9.789, 7.882, 13.017], [6.941, 5.773, 15.905], [3.871, 9.848, 6.401], [1.27, 1.83, 10.933], [7.702, 5.45, 6.352], [3.387, 0.424, 9.229], [4.439, 6.852, 10.66], [1.343, 5.882, 10.775], [10.177, 4.484, 17.964], [2.703, 9.83, 13.354], [2.157, 1.777, 12.338], [6.388, 6.367, 6.153], [4.395, 9.038, 15.861], [8.786, 3.986, 8.745], [4.925, 8.612, 6.231], [10.204, 2.475, 11.216], [4.45, 1.598, 8.722], [5.206, 7.167, 6.914], [0.507, 0.224, 11.612], [5.641, 7.363, 8.479], [8.546, 9.056, 5.313], [4.516, 7.254, 12.186], [4.771, 2.083, 7.209], [7.656, 3.997, 5.618], [1.259, 4.64, 9.705], [1.164, 9.407, 5.475], [3.706, 4.853, 7.809], [9.131, 0.048, 5.716], [4.87, 4.902, 8.954], [3.899, 6.18, 6.873], [10.229, 4.56, 9.165], [9.299, 10.493, 7.345], [9.302, 2.696, 14.788], [8.566, 0.531, 10.712], [8.954, 4.133, 14.089], [9.624, 7.906, 7.432], [9.816, 9.948, 10.851], [0.588, 6.834, 13.07], [8.632, 2.154, 11.023], [3.834, 10.308, 10.697], [0.422, 7.996, 5.067], [1.904, 0.996, 9.597], [6.78, 5.75, 10.608], [5.577, 6.201, 9.653], [3.931, 3.467, 6.977], [6.352, 2.299, 7.077], [4.395, 0.877, 6.166], [0.125, 0.099, 5.009], [2.744, 9.601, 5.216], [7.536, 2.51, 12.192], [4.474, 7.728, 16.833], [9.46, 7.758, 5.797], [9.463, 8.558, 11.604], [7.792, 2.586, 6.423], [8.871, 6.288, 5.576], [4.814, 8.825, 12.53], [8.064, 3.27, 9.985], [0.444, 3.078, 18.32], [8.246, 1.367, 5.434], [3.944, 10.235, 12.32], [8.867, 2.793, 7.634], [0.268, 5.463, 19.158], [2.251, 5.004, 8.508], [7.91, 5.144, 7.958], [1.757, 5.925, 12.323], [3.472, 9.816, 7.989], [10.397, 9.435, 9.459], [5.288, 4.578, 15.73], [10.392, 9.067, 14.009], [1.567, 9.224, 23.78], [3.32, 7.9, 17.976], [3.116, 9.283, 20.103], [8.577, 4.484, 17.847], [2.977, 5.443, 20.147], [6.809, 5.725, 23.782], [5.567, 5.923, 19.771], [5.661, 2.38, 19.679], [1.881, 7.473, 21.963], [9.624, 9.228, 23.73], [9.621, 5.732, 23.737], [2.128, 4.551, 12.974], [0.966, 0.571, 19.262], [5.662, 0.476, 23.351], [4.411, 3.983, 21.77], [8.253, 5.729, 22.26], [5.697, 9.332, 19.898], [4.63, 7.762, 19.699], [4.411, 0.476, 21.765], [7.137, 3.978, 21.967], [4.662, 0.73, 16.223], [7.136, 0.477, 21.966], [5.785, 7.557, 17.78], [4.367, 5.736, 23.728], [0.407, 2.484, 15.125], [0.338, 4.758, 16.5], [5.665, 3.977, 23.354], [4.754, 0.567, 19.602], [7.135, 7.477, 21.969], [4.625, 4.106, 19.539], [1.884, 0.476, 21.962], [9.664, 0.477, 21.776], [9.623, 2.227, 23.731], [6.81, 9.227, 23.782], [1.882, 3.979, 21.957], [2.999, 9.225, 22.246], [4.368, 9.228, 23.72], [9.559, 0.387, 19.637], [2.027, 9.695, 18.393], [0.419, 0.475, 23.357], [9.663, 3.979, 21.777], [5.661, 7.476, 23.355], [5.592, 4.0, 13.812], [0.419, 3.976, 23.358], [0.361, 8.555, 18.556], [0.417, 7.474, 23.361], [3.057, 2.446, 20.19], [1.566, 5.722, 23.781], [8.716, 9.115, 20.148], [1.566, 2.229, 23.774], [5.858, 4.357, 17.848], [2.986, 3.859, 18.119], [7.003, 0.901, 13.425], [3.002, 5.727, 22.249], [8.251, 9.227, 22.259], [4.369, 2.228, 23.719], [1.705, 3.904, 19.742], [6.81, 2.227, 23.778], [2.904, 1.634, 15.349], [8.758, 7.172, 17.801], [8.254, 2.227, 22.257], [9.649, 7.323, 19.64], [3.0, 2.228, 22.244], [8.433, 1.991, 19.927], [4.251, 6.52, 15.811], [9.664, 7.474, 21.776], [9.038, 1.294, 13.951], [1.938, 3.231, 16.399], [7.109, 5.971, 18.292], [4.411, 7.475, 21.767], [8.889, 0.305, 17.734], [3.25, 4.203, 15.39], [7.303, 2.245, 17.896], [9.7, 9.121, 16.635], [1.43, 9.719, 16.266], [7.212, 4.897, 12.556], [7.357, 9.598, 12.962], [3.0, 6.976, 12.756], [8.175, 6.02, 20.065], [0.444, 7.297, 15.805], [8.146, 8.232, 15.584], [4.874, 0.97, 12.882], [3.565, 3.013, 13.486], [0.918, 0.66, 13.812], [5.688, 6.582, 13.075], [2.036, 8.082, 14.833], [6.498, 8.305, 14.38], [3.487, 0.546, 17.959], [6.295, 0.122, 15.094], [9.092, 5.907, 15.501], [5.95, 0.557, 17.852], [5.434, 2.547, 16.134]]}, "notes_on_the_results": {"known_limit": "Where our DFT code holds a lanthanide's 4f shell in the core, it uses pslibrary's PAW files with an added f projector. That projector was set by agreement with VASP, so a repeat in VASP isn't wholly independent. "}, "run_times": ["melt and quench of 2 cells with the learned potential PET-MAD, 64 runs (166 atoms): 2,069 to 6,482 s each on 4 vCPUs (AMD EPYC, Intel Xeon).", "r²SCAN relaxation in our DFT code, 128 runs (166 atoms): 449 to 12,205 s each on 16 vCPUs (AMD EPYC, Intel Xeon).", "HSE06 single point in our DFT code, 3 runs (166 atoms): 586 to 864 s each on 16 vCPUs (AMD EPYC, Intel Xeon)."]}